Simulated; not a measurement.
{"formula": "SiSe2", "space_group": "I-42d", "property": "point defect", "of": {"defect": "F on Se's site"}, "method": {"name": "r²SCAN+rVV10 supercell at one k-point, searched from several starting structures in PBEsol, corrected for its size, and set against HSE06's band edges", "program": "VASP 6.6.1, with our DFT code for the band edges and the permittivity, and pydefect 0.10.1 for the correction"}, "notes": ["Charges from +1 to −1 were calculated, in a supercell of 48 atoms whose images lie 11.6 Å apart. There, at one mean-value k-point, away from Γ, VASP relaxed twelve defect structures with PBEsol, and then, with r²SCAN+rVV10, the best at each charge that the defect held. A relaxation stops, often at its first step in the second functional, once it is predicted to gain under 4 meV more in the first or 8 meV in the second, and that gain is counted. One that runs out of steps may have up to 50 meV left. The size correction (after Kumagai and Oba) uses a static permittivity of 7.8 to 8.6 by axis.", "F₂ is taken as no richer than at 1000 K and 1 bar, and all else is at 0 K.", "The remaining notes are on the crystal's structure and ground state.", "The gap in r²SCAN+rVV10 is typically 20 to 30% too narrow, by our tests."], "caution": "Some of these results are doubtful; see the notes after them.", "values": {"host_band_gap_eV": 3.27, "stable_charges": [1, 0, -1], "transition_levels": [{"charges": "+1/0", "above_valence_band_eV": 1.38, "below_conduction_band_eV": 1.89}, {"charges": "0/-1", "above_valence_band_eV": 1.94, "below_conduction_band_eV": 1.33}], "formation_energy_with_fermi_level_at_valence_band_top_eV": {"+1": 0.27, "0": 1.65, "-1": 3.6}, "formation_energy_with_fermi_level_in_mid_gap_eV": 1.65, "growth_for_these_energies": {"favours_the_defect": "most", "chemical_potentials_from_elements_at_0_K_eV": {"F": -4.25, "Se": -0.75}, "in_equilibrium_with": ["elemental Si", "solid SiF₄ from the Materials Project"]}, "unpaired_electrons": {"+1": 0, "0": 1, "-1": 0}, "capture_of_a_carrier": {"charge_before": 1, "captures": "electron", "zero_phonon_line_eV": 1.89, "relaxation_energy_eV": 0.78, "mean_phonon_energy_meV": 20, "huang_rhys_factor": 38.4, "classical_barrier_to_nonradiative_capture_eV": 0.4, "emission_peak_if_radiative_eV": 1.11, "emission_width_at_300_K_eV": 0.49}}, "structure": {"cell": {"a": 5.784, "c": 9.17}, "sites": [["Si", "4a", 0, 0, 0], ["Se", "8d", 0.2334, 0.25, 0.125]], "relaxed_in": "r²SCAN+rVV10", "starting_structure": "a calculated one from the Alexandria database"}, "ground_state": {"method": "r²SCAN+rVV10", "program": "our DFT code", "energy_above_hull_meV_per_atom": 0, "magnetic_order": "none"}, "notes_on_the_results": {"notes": ["Aligned by the mean electrostatic potential, HSE06's valence-band top lies 0.31 eV below r²SCAN+rVV10's, and its conduction-band bottom 0.22 eV above r²SCAN+rVV10's, whose gap is 2.74 eV with the supercell's settings. Unless it is said below, a deep level stays put while those edges move, so its depth changes by that edge's shift.", "At a charge of +1, it has 1 Si at 1.61 Å, where Se had 2 Si at 2.29 Å (of which 1 Si is now 3.89 Å away), and lies 0.7 Å off the site, and one Si atom has moved 1.3 Å away from the defect's site. At a charge of 0, with one unpaired electron and 49% of the atoms' spin on one Si, it has 1 Si at 1.62 Å, where Se had 2 Si at 2.29 Å (of which 1 Si is now 2.89 Å away), and lies 0.9 Å off the site. At a charge of −1, it has 1 Si at 1.61 Å, where Se had 2 Si at 2.29 Å (of which 1 Si is now 2.91 Å away), and lies 1.1 Å off the site.", "At a charge of +1 the defect can capture an electron from the conduction-band bottom, which frees 1.89 eV. The atoms then move, by 11.1 amu^½ Å in mass-weighted distance, and give 0.78 eV to phonons, so the emission peaks at 1.11 eV. Of that relaxation, 0.06 eV is the correction for the cell's size, mostly for the ions' polarisation beyond it. The motion and its forces are only those within the cell. By the forces that set off that motion, the phonons' mean energy is 20 meV, and so the Huang–Rhys factor is 38. That makes the band 0.30 eV wide at half its height in the cold, and 0.49 eV at 300 K. The two states' parabolas cross 0.40 eV up, which is the classical barrier to capture without light. Any error in HSE06's gap passes into these energies. Stiff modes rule the phonons' mean energy, so the Huang–Rhys factor is a lower bound. In our tests in GaN, this method's emission peaks were 0.15 to 0.9 eV too low.", "Only the nearest neighbours are listed, so longer bonds may be left out. HSE06 often makes so wide a gap too narrow, by a few tenths of an eV or, in the widest, by over 2 eV, so levels may lie further from one edge or both than is given, and one just inside the true gap may be missed. The edges' error also passes into the formation energies of charged states, and of those with a shallow or localised carrier.", "Another form of this crystal is 4 meV per atom lower, so this one may be unstable to a distortion that this supercell can't hold."], "on_the_method": {"known_error": "Twenty donors' levels were 0.15 eV from measured ones on average, but the seven deeper than 0.1 eV were 0.4 off and the worst 1.4; formation energies were 0.5 eV off for Schottky and Frenkel pairs, nearly all in halides, and a like calculation of neutral oxygen vacancies was 0.8 eV off."}}, "run_times": {"this_property": ["Our DFT code, r²SCAN single point, 2 runs (6 atoms): 6 s (75 k-points) and 8 s (245 k-points) on 4 vCPUs (AMD EPYC).", "Our DFT code, r²SCAN single point with band energies, 3 runs (6 atoms, 75 k-points): from 7 s (bands at 17 k-points) to 12 s (bands at 60 k-points) on 4 vCPUs (AMD EPYC), summing to 27 s.", "Our DFT code, HSE06 single point with band energies (6 atoms, 75 k-points, bands at 4 k-points): 46 s on 16 vCPUs (Intel Xeon).", "Our DFT code, r²SCAN single point with band energies (6 atoms, 5×5×5 k-mesh, bands at 4 k-points): 12 s on 4 vCPUs (Intel Xeon).", "Our DFT code, r²SCAN DFPT Γ-point phonons, permittivity and Born charges with their ground state (6 atoms, 5×5×5 k-mesh, further k-points of its own for the field's response): 9 s on 16 vCPUs (AMD EPYC).", "pydefect, finite-size charge corrections, 11 runs: 2 to 3 s each on 4 vCPUs (AMD EPYC), summing to 24 s.", "Its runs, timed or not, include those on the perfect crystal, and any on an element, but not those behind its hull of competing phases."]}}